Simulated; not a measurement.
{"formula": "Ni5AuZn4", "space_group": "P4/mmm", "property": "optical response and colour of a metal", "method": {"name": "r²SCAN", "program": "dft", "known_error": "In our tests on 21 metals, its reflectance near 633 nm missed the measured one by 4 percentage points in the median, but by 19 to 28 in copper, TiN and AuAl₂, and in an earlier test by 38 in VN."}, "notes": ["The spectrum is that of independent particles, without local fields or spin–orbit coupling. The free electrons' damping isn't calculated, but taken as 0.1 eV. The transitions between bands are smeared by 0.1 eV, and their lifetimes, which would smooth peaks and dips, are left out.", "A reflectance is a flat surface's at normal incidence, and the colour is that of its mirror reflection in daylight. They and ε are means over polarisations. The film is free-standing and has that mean ε, and the sunlight is AM1.5G. The sphere is far smaller than the wavelength, and a value for a range is a mean over photon energy.", "The lowest plasmon is taken as the first energy at which ε₁ rises through zero with an ε₂ under 2, or under 5 if that zero is sharp. The strongest peak of energy loss can lie far higher. Over 8 eV ε₁ often grazes zero, so the plasmon can be many eV wide, and another zero could have counted. Its energy hasn't been tested against measurement."], "structure": {"cell": {"a": 2.88, "c": 14.51}, "sites": [["Ni", "1a", 0, 0, 0], ["Ni", "2g", 0, 0, 0.1919], ["Ni", "2g", 0, 0, 0.3818], ["Au", "1d", 0.5, 0.5, 0.5], ["Zn", "2h", 0.5, 0.5, 0.096], ["Zn", "2h", 0.5, 0.5, 0.2893]], "relaxed_in": "r²SCAN", "starting_structure": "a calculated one from the Alexandria database"}, "values": {"unscreened_plasma_energy_of_free_electrons_eV": 5.3, "least_unscreened_plasma_energy_over_polarisations_eV": 4.75, "polarisation_of_plasmon_and_onset": "across c", "lowest_plasmon_eV": 12.89, "interband_onset_eV": null, "reflectance_percent": {"450 nm": 45, "550 nm": 57, "633 nm": 61, "650 nm": 62}, "permittivity_at_633_nm": {"ε1": -7.7, "ε2": 14}, "interband_ε2": {"0.5 eV": 52, "0.75 eV": 52, "1 eV": 32, "1.25 eV": 25, "1.5 eV": 20, "2 eV": 13, "3 eV": 6.8, "5 eV": 6.7}, "plasmonic_quality_−ε1/ε2_at_633_nm": 0.55, "colour_CIELAB": {"L*": 80, "a*": -1, "b*": 11, "C*": 11}, "sunlight_absorbed_by_an_opaque_piece_percent": 36, "daylight_through_a_10_nm_film_percent": 34, "width_of_hyperbolic_range_eV": 0.0, "absorption_of_a_small_sphere_in_water_um2_per_um3": {"400 to 700 nm": 26, "700 to 1350 nm": 5.0}, "mean_interband_ε2_from_800_to_2500_nm": 35}, "ground_state": {"method": "r²SCAN", "program": "dft", "energy_above_hull_meV_per_atom": 35, "magnetic_order": "none"}, "notes_on_the_results": {"notes": ["The free electrons' plasma energy is 5.30 eV (5.6 across c and 4.8 along c). The plasmon is given for light polarised across c, where the crystal conducts best. That polarisation's ε₁ first rises through zero at 3.13 eV, but with an ε₂ of 6.4 that is too damped to count as a plasmon. The lowest zero that is sharp, or has little loss, is the plasmon at 12.89 eV.", "Up to 8 eV, the mean ε₂ of the transitions between bands has a local peak of 15 at 3.9 eV. For light polarised across c, the ε₂ of the transitions between bands is already over 1 at 0.3 eV, the lowest energy that is looked at, so no onset is given. A clear window, in which it stays under 1 just above the plasmon, is looked for only where the plasmon lies under 5 eV.", "At 633 nm, depending on the polarisation, it reflects 63% across c and 59% along c, a contrast of 4 points.", "Between 0.5 and 5 eV, a small sphere of it in water absorbs with its most prominent peak at 2.92 eV, where its cross-section for each volume is 39 μm² per μm³ and ε is −1.6 + 7.0i for the polarisation that absorbs most. By 5 eV that cross-section has risen further, to 73. The sphere's plasmon needs ε₁ near −3.5 and a small ε₂.", "From 6.28 eV to 6.62 eV, ε₁ is negative for one polarisation and positive for another, and that is the widest of several such stretches. But to count as hyperbolic it has to be larger in size than ε₂ in both, and no such range is 0.05 eV wide. Within that stretch it comes nearest at 6.48 eV, where ε is −0.15 + 5.6i across c and 0.50 + 5.8i along c."]}, "run_times": {"this_property": ["r²SCAN single point with independent-particle optics (10 atoms, 484 k-points, 242-point k-mesh for the optics, 148 bands, k·p interpolation between the k-points): 2.3 min on 4 vCPUs (AMD EPYC)."]}}